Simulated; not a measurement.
{"formula": "SrSnSe3", "space_group": "Pnma", "property": "Mössbauer parameters", "of": {"nucleus": "119Sn"}, "method": {"name": "r²SCAN+rVV10", "program": "dft", "known_error": "In our tests its isomer shifts missed 27 measured ones by 0.12 mm/s on average, and its splittings were typically a quarter off, and too large for tin(II)."}, "notes": ["The parameters are for atoms at rest. Velocities are for the γ ray of 23.87 keV. The splitting has the sign of eQVzz, for the excited level's tabulated quadrupole moment Q of −132 mb (Stone, IAEA, INDC(NDS)-0833, 2021).", "The isomer shift is against CaSnO₃ or SnO₂, from the density at the nucleus by a straight line that is fitted to the measured shifts of 27 sites. How well it ranks similar crystals hasn't been tested.", "Spin–orbit coupling is left out, which can move the gradients at and beside Sn. In our tests it moved some heavy elements' by next to nothing, and Bi's in Bi₂Se₃ by over half."], "caution": "The crystal's structure or ground state is in some doubt; see the notes after the results.", "values": {"sites": {"Sn": {"isomer_shift_mm_per_s": 1.52, "quadrupole_splitting_mm_per_s": 0.39, "Vzz_1e21_V_per_m2": -4.37, "asymmetry": 0.64, "Vzz_axis": "towards a neighbouring Se"}}}, "structure": {"cell": {"a": 8.562, "b": 4.06, "c": 14.845}, "sites": [["Sr", "4c", 0.0824, 0.25, 0.1768], ["Sn", "4c", 0.3275, 0.25, 0.9397], ["Se", "4c", 0.1958, 0.25, 0.7816], ["Se", "4c", 0.3545, 0.25, 0.503], ["Se", "4c", 0.4697, 0.25, 0.1075]], "relaxed_in": "r²SCAN+rVV10", "starting_structure": "a guess, made by putting other elements into another crystal's structure, and relaxing or resizing it with learned potentials"}, "ground_state": {"method": "r²SCAN+rVV10", "program": "dft", "energy_above_hull_meV_per_atom": 2, "magnetic_order": "none"}, "notes_on_the_results": {"notes": ["By Löwdin's projections, Sn's valence shell holds 1.27 s and 2.05 p electrons, of which the p orbital along the axis of Vzz holds 0.69 electrons, and the two across it 0.68 each on average. These counts move charge from anions to cations, so they compare only between sites with like neighbours, and to about 0.03 electron. In our tests an imbalance of under 0.2 electron followed the gradient poorly. In a few test crystals an s electron was worth about +3.6 mm/s of shift, and a p electron −0.4.", "The remaining notes are on the crystal's structure and ground state.", "In r²SCAN+rVV10, a gap as narrow as this crystal's is often half the real one, or less."]}, "run_times": {"this_property": ["r²SCAN+rVV10 single point with electric field gradients (20 atoms, 84 k-points): 18 s on 16 vCPUs (AMD EPYC).", "r²SCAN+rVV10 single point (20 atoms, 84 k-points): 25 s on 16 vCPUs (AMD EPYC).", "Together these used 11 vCPU-minutes."]}}